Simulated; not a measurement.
{"title": "Re dissolved in Ru₂Al₃", "series": ["Guests in Ru₂Al₃, on the Al site", "Guests in Ru₂Al₃, on the Ru site", "Re in intermetallic compounds, on a host atom's site"], "method": "Plane-wave PAW DFT in our DFT code, in a neutral periodic cell of the ideal crystal, of fixed size, at 0 K, with no zero-point energy or spin–orbit coupling. The learned potential PET-MAD-S 1.6 proposed starting structures, and gives none of the values. r²SCAN relaxed them with quicker settings: a 2×2×2 k-mesh, a smearing of 0.2 eV, coarser grids, larger cores for a host's late metals, and plane waves that fade out around 390 eV. r²SCAN's energies are single points at those structures, on a 5×5×5 mesh (interpolated from a coarser one) with that cutoff at 450 eV and a search for lower electronic and magnetic states, and are extrapolated from a smearing of 0.1 eV to none. PBEsol, RPBE and optB86b-vdW gave single points on the coarse mesh, with spin only where r²SCAN has moments and with those structures stretched to each one's own lattice, and take r²SCAN's correction for the mesh.", "definitions": "A solution energy is that of putting one guest atom in the crystal, and is positive where that costs energy. The guest comes from hexagonal close-packed Re. A removed host atom goes to a reservoir at either of two limits. Each is where the host meets that pure element (hexagonal close-packed Ru; face-centred cubic Al) or, if that comes first, where the other element's vacancies cost nothing. Each method has its own limits, which are named as in r²SCAN. These are outer bounds, which ignore antisites, the host's other compounds and any that the guest would form. A relaxation volume is by how much the defect would swell the crystal at a fixed shape (which the bulk modulus also assumes), from the cell's pressure. The strain energy is roughly what that swelling would take off the solution energy, and hasn't been taken off. A route's highest saddle includes the making of any vacancy, and so is its activation energy in equilibrium, along its easiest direction. Routes and sites that aren't listed aren't compared, and may be lower.", "known_errors": "These solution energies haven't been checked against measurements. In compounds, activation energies were on average 51% off the measured ones, and 9 of 10 were too high. That misses our mark for the values. In tests, a final mesh 1.6 times as dense moved 9 solution energies by 0.03 eV on average (0.9% of their size, and 0.06 eV at most). Cells of twice the size moved 15 solution energies by 0.05 eV on average (1.4% of their size, and 0.19 eV at most). VASP in our DFT code's place moved 9 solution energies by 0.01 eV on average (0.3% of their size, and 0.03 eV at most).", "doubts": ["Some of these results are doubtful; see the notes after them."], "host": {"name": "Ru₂Al₃", "structure": "Os₂Al₃ type", "space_group": "I4/mmm (139)", "r²SCAN lattice constants, Å": [3.077, 3.077, 14.287], "r²SCAN bulk modulus, GPa": 194, "supercell": "125 sites, at least 13.01 Å from their images", "formation energy, eV per atom": {"r²SCAN": -0.77, "PBEsol": -0.67, "RPBE": -0.67, "optB86b-vdW": -0.67}, "r²SCAN mean Bader charges, e": {"Ru": -2.96, "Al": 1.98}, "r²SCAN chemical potentials, in eV from the pure elements'": {"Ru-rich": {"Ru": 0.0, "Al": -1.28}, "Al-rich": {"Ru": -1.91, "Al": 0.0}}}, "sites": {"on the Ru site": {"solution energy, eV": {"against pure Ru": {"r²SCAN": 1.85, "PBEsol": 1.79, "RPBE": 1.79, "optB86b-vdW": 1.8}, "Ru-rich": {"r²SCAN": 1.85, "PBEsol": 1.79, "RPBE": 1.79, "optB86b-vdW": 1.8}, "Al-rich": {"r²SCAN": -0.07, "PBEsol": 0.12, "RPBE": 0.1, "optB86b-vdW": 0.12}}, "agreement": "r²SCAN, PBEsol, RPBE and optB86b-vdW put its value against pure Ru from 1.79 to 1.85 eV, a spread of 3% of r²SCAN's value.", "in r²SCAN": {"guest's nearest atoms' distances, Å": {"Ru": [2.54, 3.09, 3.09, 3.09, 3.09], "Al": [2.64, 2.64, 2.64, 2.64, 2.65, 2.65, 2.65, 2.65, 3.17]}, "guest's Bader charge, e": -2.69, "guest's Bader volume, Å³": 26.4, "guest's moment, μB": 0.0, "relaxation volume, Å³": 3.2, "those distances in the perfect crystal, Å": {"Al": [2.51, 2.51, 2.51, 2.51, 2.65, 2.65, 2.65, 2.65, 2.86], "Ru": [3.02, 3.08, 3.08, 3.08, 3.08]}, "guest's distance from the site, Å": 0.28, "largest move of a host atom, Å": 0.2, "strain energy of the fixed cell, eV": 0.0, "atoms around the guest (x y z from it, Å)": "Ru 0.00 0.00 -2.54; Al 1.53 1.53 1.53; Al -1.53 1.53 1.53; Al -1.53 -1.53 1.53; Al 1.53 -1.53 1.53; Al 1.66 1.66 -1.23; Al 1.66 -1.66 -1.23; Al -1.66 1.66 -1.23; Al -1.66 -1.66 -1.23; Ru 0.00 3.08 0.30; Ru 3.08 0.00 0.30; Ru -3.08 0.00 0.30; Ru 0.00 -3.08 0.30; Al 0.00 0.00 3.17"}}, "on the Al site": {"solution energy, eV": {"against pure Al": {"r²SCAN": 1.73, "PBEsol": 1.73, "RPBE": 1.73, "optB86b-vdW": 1.79}, "Ru-rich": {"r²SCAN": 0.46, "PBEsol": 0.61, "RPBE": 0.61, "optB86b-vdW": 0.68}, "Al-rich": {"r²SCAN": 1.73, "PBEsol": 1.73, "RPBE": 1.73, "optB86b-vdW": 1.79}}, "agreement": "r²SCAN, PBEsol, RPBE and optB86b-vdW put its value against pure Al from 1.73 to 1.79 eV, a spread of 3% of r²SCAN's value.", "in r²SCAN": {"guest's nearest atoms' distances, Å": {"Ru": [2.62, 2.62, 2.62, 2.62, 2.62, 2.62, 2.62, 2.63], "Al": [2.84, 2.84, 3.1, 3.1, 3.1, 3.1]}, "guest's Bader charge, e": 0.14, "guest's Bader volume, Å³": 15.5, "guest's moment, μB": 0.0, "relaxation volume, Å³": 1.9, "those distances in the perfect crystal, Å": {"Ru": [2.65, 2.65, 2.65, 2.65, 2.65, 2.65, 2.65, 2.65], "Al": [2.77, 2.77, 3.08, 3.08, 3.08, 3.08]}, "guest's distance from the site, Å": 0.0, "largest move of a host atom, Å": 0.07, "strain energy of the fixed cell, eV": 0.0, "atoms around the guest (x y z from it, Å)": "Ru 1.52 -1.52 1.51; Ru 1.52 -1.52 -1.51; Ru -1.52 -1.52 -1.51; Ru 1.52 1.52 -1.51; Ru -1.52 1.52 -1.51; Ru 1.52 1.52 1.51; Ru -1.52 -1.52 1.51; Ru -1.52 1.52 1.51; Al 0.00 0.00 2.84; Al 0.00 0.00 -2.84; Al 0.00 -3.10 0.00; Al 3.10 0.00 0.00; Al -3.10 0.00 0.00; Al 0.00 3.10 0.00", "each Wyckoff site's energy over the lowest, with the quicker settings, eV": [["2a", 0.0], ["4e", 0.53]]}}}, "compared": {"Ru-rich": {"lowest of these sites": {"r²SCAN": "Al site", "PBEsol": "Al site", "RPBE": "Al site", "optB86b-vdW": "Al site"}, "each route's highest saddle over the guest on its lowest site, eV": {"by Ru vacancies": {"r²SCAN": 6.87, "PBEsol": 6.36, "RPBE": 6.08, "optB86b-vdW": 6.14}, "by Al vacancies": {"r²SCAN": 2.91, "PBEsol": 2.81, "RPBE": 2.46, "optB86b-vdW": 2.56}}, "lowest of these routes": {"r²SCAN": "by Al vacancies", "PBEsol": "by Al vacancies", "RPBE": "by Al vacancies", "optB86b-vdW": "by Al vacancies"}}, "Al-rich": {"lowest of these sites": {"r²SCAN": "Ru site", "PBEsol": "Ru site", "RPBE": "Ru site", "optB86b-vdW": "Ru site"}, "each route's highest saddle over the guest on its lowest site, eV": {"by Ru vacancies": {"r²SCAN": 3.56, "PBEsol": 3.5, "RPBE": 3.21, "optB86b-vdW": 3.35}, "by Al vacancies": {"r²SCAN": 5.99, "PBEsol": 5.54, "RPBE": 5.2, "optB86b-vdW": 5.34}}, "lowest of these routes": {"r²SCAN": "by Ru vacancies", "PBEsol": "by Ru vacancies", "RPBE": "by Ru vacancies", "optB86b-vdW": "by Ru vacancies"}}}, "notes_on_the_results": {"doubts": ["The route by Ru vacancies has doubts, which its own record lists."]}, "run_times": ["r²SCAN relaxation of the perfect supercell, in our DFT code (125 atoms): 48 s on 16 vCPUs (AMD EPYC).", "r²SCAN single points at the full cutoff, on the fine mesh with a search for lower electronic states, and on the coarse mesh, in our DFT code, 3 runs (125 atoms): 29 to 35 s each on one H100.", "single points in PBEsol, RPBE, optB86b-vdW, in our DFT code, 3 runs (125 atoms): 12 to 18 s each on one H100.", "relaxations of a reference crystal or molecule in each functional, in our DFT code, 8 runs (1 to 5 atoms): 5 to 53 s each on 8 vCPUs (AMD EPYC).", "a search for single sites' forms with the learned potential PET-MAD-S 1.6, which only proposes structures, 2 runs (125 atoms): 137 to 151 s each on 4 vCPUs (AMD EPYC).", "r²SCAN relaxations of one site, in our DFT code, 2 runs (125 atoms): 318 to 438 s each on 8 vCPUs (AMD EPYC 9755)."]}